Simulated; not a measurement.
{"formula": "Bi3SeS3", "space_group": "P2_1/m", "property": "surface energy and work function", "of": {"face": "(0 0 1)", "termination": "SeS, with 2 Bi at 0.17 Å beneath it as cut"}, "method": {"name": "r²SCAN+rVV10 on a slab", "program": "dft", "known_error": "In our r²SCAN tests, work functions were 0.2 eV too low on average and up to 0.7 (37 faces of 16 crystals), and five elements' mean surface energies within 21% of measurement; compounds' are untested."}, "notes": ["The surface stress is rough: in our test on one face of a metal, it went from 0.8 to 1.9 N/m with the mesh and the thickness.", "The cut breaks 5.8 Bi–S (3.07 Å) and 5.8 Bi–Se (3.05 Å) bonds per nm², for the two new faces together.", "The slab is bare and stoichiometric. A learned potential (PET-OMat) chose its cut and starting positions, from which r²SCAN+rVV10 relaxed it. A reconstruction may have been missed, and no other thickness was tried.", "The values leave out spin–orbit coupling."], "caution": "Some of these results are doubtful; see the notes after them.", "structure": {"cell": {"a": 8.922, "b": 3.893, "c": 11.351, "beta": 89.04}, "sites": [["Bi", "2e", 0.114, 0.25, 0.1417], ["Bi", "2e", 0.6402, 0.25, 0.1425], ["Bi", "2e", 0.6557, 0.25, 0.6092], ["Se", "2e", 0.6222, 0.25, 0.8742], ["S", "2e", 0.1235, 0.25, 0.8714], ["S", "2e", 0.1296, 0.25, 0.3771], ["S", "2e", 0.5877, 0.25, 0.3742]], "relaxed_in": "r²SCAN+rVV10", "starting_structure": "a calculated one from the Alexandria database", "slab": {"atoms": 14, "thickness_A": 11.3, "surface_cell": {"a": 3.89, "b": 8.92, "gamma": 90.0}}}, "values": {"surface_energy_J_per_m2": 0.36, "work_function_eV": 3.44, "tensile_surface_stress_averaged_over_directions_N_per_m": 0.7, "outer_atoms_move_out_from_slab_middle_A": {"S": -0.31, "Se": -0.29}}, "ground_state": {"method": "r²SCAN+rVV10", "program": "dft", "energy_above_hull_meV_per_atom": 123, "magnetic_order": "none"}, "notes_on_the_results": {"notes": ["Relaxing moves Se atoms by up to 1.1 Å, so the values are of a face that has rearranged, and may no longer end as it was cut.", "The atoms of so soft a crystal can stay where the learned potential left them, with forces under the limit, so the outer atoms' moves are unsure.", "Another cut of this face gives 0.29 J/m².", "The remaining notes are on the crystal's structure and ground state.", "Started from a learned potential's guess instead, DFT relaxes the crystal into another form, with space group P2_1/m and 26.60 Å³ per atom, which is 33 meV per atom lower, and which the energy above the hull doesn't count.", "Spin–orbit coupling takes the ground state's density of states at the Fermi level from 0.27 to 0.33 per eV per atom."]}, "run_times": {"this_property": ["The learned potential PET-OMat, first guess at the structure, which DFT may not use (14 atoms): 14 s on 4 vCPUs (AMD EPYC).", "The learned potential PET-OMat, screening and relaxations of candidate slabs, 3 runs (at most 112 atoms): from 42 s (1 face) to 7.2 min (15 faces) on 16 vCPUs (AMD EPYC), summing to 9.1 min.", "r²SCAN+rVV10 relaxation in a fixed cell, 3 runs (cell with vacuum): from 27 s (14 atoms, 50 k-points, 9 steps) to 2.4 min (56 atoms, 20 k-points, 8 steps) on 16 vCPUs (AMD EPYC), summing to 3.5 min.", "r²SCAN+rVV10 relaxation in a fixed cell (56 atoms, 15 k-points, cell with vacuum, 18 steps): 20 s on one H100 GPU.", "r²SCAN+rVV10 single point, 7 runs: from 14 s (14 atoms, 98 k-points, cell with vacuum) to 5.5 min (56 atoms, 28 k-points, cell with vacuum) on 16 vCPUs, summing to 11 min.", "r²SCAN+rVV10 single point with band energies (56 atoms, 28 k-points, bands at 17 k-points, cell with vacuum): 4.2 min on 16 vCPUs (AMD EPYC).", "Together these used 7.4 vCPU-hours and 20 s of an H100.", "These runs were for 4 cuts of its faces together."]}}